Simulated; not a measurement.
{"material": "amorphous Ge₄₉Se₅₁", "nominal_atomic_percent": {"Ge": 49.0, "Se": 51.0}, "how_its_cells_were_made": "A learned potential (a NEP) cooled 6 melts of about 100 atoms (starting temperature 1200 K) at 0.7 K/ps, under 0.3 GPa, and another, PET-MAD, annealed them. VASP, in r²SCAN+rVV10 without spin, then relaxed each glass's atoms and volume at 0 K. The melts were cooled under a load, which was chosen to bring six trial glasses near their measured densities. So fast a quench leaves more disorder than a real glass has, and the composition may really crystallise or unmix.", "cells": 6, "density": {"method": "The volume that VASP's r²SCAN+rVV10 gave after the learned potential's quench.", "known_error": "It was about 4% under the measured density in 32 chalcogenide glasses and films.", "g_per_cm3": 4.76}, "thermal_conductivity": {"method": "Calculated by the harmonic theory of Allen and Feldman, in r²SCAN+rVV10 without spin, by our plane-wave PAW DFT code. That relaxed each cell's atoms again at its volume, to 0.003 eV/Å, and found its force constants by perturbation theory, at 300 eV and Γ. They were interpolated to 4×4×4 wavevectors, with the long-ranged forces of the Born charges. Those forces are left out in cells 2, 5 and 6, where the filled and empty levels at that k-point, which may be a defect's, lie within 0.5 eV, and the levels there are smeared by 0.05 eV. A mode's diffusivity sums its couplings to the others by the heat flux, and we gave that sum's delta function a Gaussian's standard deviation of 0.41 to 0.42 meV, which is four spacings of the lower half of the modes. The modes have Bose–Einstein statistics, and the structure is frozen at every temperature. Anharmonicity, the long free paths of sound waves, any electrons' heat and a film's interfaces are left out.", "known_error": "It usually reads low, and it failed its check on changes. For about 35 chalcogenide glasses and films at room temperature, it gave a median of about 0.75 of the measured value, and 0.6 to 1.15 for eight in ten. Most bulk selenides read about 0.7, as did Ge₂Sb₂Te₅, the best-measured film, while one laboratory's films and two Te-rich glasses mostly read high. It followed the changes among bulk Ge–Ga–Se glasses, but among like tellurides it did worse than assuming none. Other temperatures are unchecked, and many such glasses soften or crystallise below 600 K.", "numerical_tests": "In tests on about ten chalcogenide cells, another k-point moved the value at 300 K by up to 4%, and the recommended 500 eV by about 1% at most. Leaving out the Born charges' forces lowered it by 2 to 6%. VASP's force constants, with our own sum, gave 7% more in one cell. Twice the atoms moved GeSe₂'s by −1 ± 3%.", "at_300_k_w_per_m_k": 0.201, "its_standard_error_over_the_cells": 0.005, "by_cell_at_300_k_w_per_m_k": {"1": 0.204, "2": 0.192, "3": 0.216, "4": 0.213, "5": 0.197, "6": 0.187}, "thermal_diffusivity_at_300_k_mm2_per_s": 0.135, "by_temperature_w_per_m_k": {"100 K": 0.178, "150 K": 0.191, "200 K": 0.197, "250 K": 0.2, "300 K": 0.201, "400 K": 0.203, "500 K": 0.204, "600 K": 0.204}}, "minimum_thermal_conductivity": {"method": "Cahill and Pohl's formula, for comparison, with the speeds of sound from Voigt's averages of VASP's r²SCAN+rVV10 elastic constants. For those a learned potential proposed how the ions follow a strain.", "known_error": "It reads high. For about 35 chalcogenides, the value at 300 K was a median 1.3 times the measured one, and 1.1 to 2.1 for eight in ten. Such cells' Young's moduli average about 14% under the measured ones, so the speeds are probably a little low.", "longitudinal_and_transverse_speeds_km_per_s": [2.79, 1.56], "at_300_k_w_per_m_k": 0.36, "at_high_temperature_w_per_m_k": 0.37}, "thermodynamics": {"method": "Our harmonic sums over the same r²SCAN+rVV10 modes of our DFT code, at constant volume.", "known_error": "They weren't checked against measurements. They leave out anharmonicity, expansion, the glass transition and the configurational entropy.", "heat_capacity_j_per_g_k": {"100 K": 0.231, "150 K": 0.275, "200 K": 0.296, "250 K": 0.307, "300 K": 0.313, "400 K": 0.32, "500 K": 0.323, "600 K": 0.325}, "vibrational_entropy_at_300_k_j_per_k_and_mole_of_atoms": 40.1, "zero_point_energy_mev_per_atom": 26.3}, "vibrations": {"method": "Our sums over the same harmonic r²SCAN+rVV10 modes and Allen–Feldman diffusivities of our DFT code, with the cells pooled. A participation ratio is 1 where all atoms share a mode's energy equally.", "known_error": "They weren't checked against measurements. In four cells of various glasses, VASP's wavenumbers agreed within about 5 cm⁻¹ (root mean square). So small a cell describes the lowest band poorly, and overstates a localised mode's participation ratio.", "columns": ["per cent of the modes", "their mean diffusivity in mm²/s", "per cent of the conductivity at 300 K", "their mean participation ratio at Γ", "per cent of the infrared intensity at Γ, by the Born charges of cells 1, 3 and 4"], "by_wavenumber_per_cm": {"0 to 20": [1.1, 0.757, 6.5, 0.26, 0.3], "20 to 40": [6.2, 0.364, 17.5, 0.49, 1.2], "40 to 60": [9.8, 0.26, 19.7, 0.49, 2.5], "60 to 80": [11.2, 0.202, 17.4, 0.49, 3.8], "80 to 100": [11.0, 0.156, 13.1, 0.49, 5.4], "100 to 120": [8.8, 0.117, 7.8, 0.43, 6.7], "120 to 140": [5.8, 0.082, 3.5, 0.3, 6.9], "140 to 160": [5.4, 0.068, 2.7, 0.26, 11.5], "160 to 180": [6.1, 0.063, 2.8, 0.24, 11.7], "180 to 200": [7.6, 0.057, 3.2, 0.24, 14.9], "200 to 220": [6.9, 0.047, 2.3, 0.23, 9.4], "220 to 240": [5.5, 0.032, 1.3, 0.17, 8.3], "240 to 260": [5.6, 0.031, 1.2, 0.16, 8.1], "260 to 280": [5.0, 0.02, 0.7, 0.1, 4.7], "280 to 300": [3.2, 0.011, 0.2, 0.07, 4.1], "300 to 320": [0.8, 0.004, 0.0, 0.04, 0.6]}}, "dielectric_response": {"method": "Perturbation theory in r²SCAN+rVV10 by our DFT code, on one shifted k-point, with the ions' part from the harmonic modes at Γ. One soft mode can dominate that part in a cell, so these are medians over cells 1, 3 and 4.", "known_error": "These weren't checked against measurements, and defect levels in a quenched cell's gap can inflate them. In 99 chalcogenide cells the electronic constant was a median 6% above that of a method in VASP, and the static one 9%. In cells 1, 3 and 4, the program warned that the k-points may be too few for this response.", "electronic_dielectric_constant": 11.7, "static_dielectric_constant": 23.3, "mean_born_charges_e": {"Ge": 2.16, "Se": -2.08}}, "run_times": ["r²SCAN+rVV10 relaxation, perturbation theory with a field and Allen–Feldman sums in our DFT code, 3 runs (100 atoms): 855 to 1,040 s each on 16 vCPUs (AMD EPYC).", "r²SCAN+rVV10 relaxation, perturbation theory and Allen–Feldman sums in our DFT code, 3 runs (100 atoms): 857 to 975 s each on 16 vCPUs (AMD EPYC)."]}